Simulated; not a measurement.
{"formula": "Mg2Te3O8", "space_group": "C2/c", "property": "surface energy and band edges", "of": {"face": "(2 0 1)", "termination": "Te (out of MgTe), with O at 0.18 Å, O at 0.81 Å, O at 1.15 Å, O at 1.37 Å, Mg (out of MgTe) at 1.83 Å, Te at 2.18 Å, MgTe at 2.56 Å, O at 2.77 Å, O at 2.98 Å, O at 3.20 Å, O at 3.40 Å, O at 3.54 Å, O at 3.74 Å, O at 3.95 Å, O at 4.17 Å, MgTe at 4.38 Å and Te at 4.76 Å beneath it as cut"}, "method": {"name": "r²SCAN on a slab, with HSE06 for the band edges that are marked so", "program": "dft", "known_error": "In our tests on ten faces, ionisation energies were on average 0.4 eV off in HSE06 and 0.8 in r²SCAN, and up to 1.1 and 1.7 too low (MgO), and seven faces' affinities 0.3 and 0.4 eV off on average, and up to 0.9 and 1.2; the surface energy is untested."}, "notes": ["The band edges are the crystal's own, and leave out the face's states in the gap.", "The cut isn't flat, but goes round some atoms.", "The cut breaks 5.5 Mg–O (2.03 to 2.26 Å) and 5.5 Te–O (2.10 to 2.33 Å) bonds per nm², for the two new faces together.", "The slab is bare and stoichiometric. A learned potential (PET-OMat) chose its cut and starting positions, from which r²SCAN relaxed it, with its middle held. A reconstruction may have been missed.", "The values leave out spin–orbit coupling.", "The remaining notes are on the crystal's structure and ground state.", "The gap in r²SCAN is typically 20 to 30% too narrow, by our tests."], "caution": "Some of these results are doubtful; see the notes after them.", "structure": {"cell": {"a": 12.64, "b": 5.232, "c": 11.616, "beta": 98.52}, "sites": [["Mg", "8f", 0.2322, 0.1917, 0.3528], ["Te", "4e", 0, 0.8405, 0.25], ["Te", "8f", 0.1366, 0.1881, 0.0568], ["O", "8f", 0.0804, 0.0659, 0.3528], ["O", "8f", 0.1143, 0.1334, 0.636], ["O", "8f", 0.2005, 0.3544, 0.1926], ["O", "8f", 0.2369, 0.4916, 0.9733]], "relaxed_in": "r²SCAN", "starting_structure": "a calculated one from the Materials Project", "slab": {"atoms": 78, "thickness_A": 15.5, "surface_cell": {"a": 5.23, "b": 14.26, "gamma": 100.6}}}, "values": {"surface_energy_J_per_m2": 0.49, "ionisation_energy_eV": 6.38, "electron_affinity_eV": 2.45, "ionisation_energy_hse06_eV": 6.89, "electron_affinity_hse06_eV": 2.12, "gap_at_face_eV": 3.77, "empty_surface_states_below_conduction_bottom_eV": 0.15, "tensile_surface_stress_averaged_over_directions_N_per_m": -0.2, "outer_atoms_move_out_from_slab_middle_A": {"Te": 0.01}}, "ground_state": {"method": "r²SCAN", "program": "dft", "energy_above_hull_meV_per_atom": 0, "magnetic_order": "none"}, "notes_on_the_results": {"notes": ["Relaxing forms new Mg–O bonds of 2.06 Å in place of severed ones.", "It moves O atoms by up to 2.3 Å, so the values are of a face that has rearranged, and may no longer end as it was cut."]}, "run_times": {"this_property": ["The learned potential PET-OMat, first guess at the structure, which DFT may not use (26 atoms): 8 s on 4 vCPUs (Intel Xeon).", "The learned potential PET-OMat, screening and relaxations of candidate slabs, 4 runs (at most 128 atoms): from 65 s (1 face) to 16 min (13 faces) on 16 vCPUs (AMD EPYC), summing to 25 min.", "r²SCAN relaxation in a fixed cell, 8 runs (cell with vacuum): from 14 s (26 atoms, 12 k-points, 8 steps) to 67 s (78 atoms, 8 k-points, 7 steps) on 16 vCPUs (AMD EPYC), summing to 6.1 min.", "r²SCAN single point, 11 runs (cell with vacuum): from 12 s (52 atoms, 3 k-points) to 40 s (78 atoms, 8 k-points) on 16 vCPUs (AMD EPYC), summing to 4.4 min.", "r²SCAN single point, 3 runs (26 atoms): from 14 s (6 k-points, cell with vacuum) to 22 s (12 k-points, cell with vacuum) on 4 vCPUs (AMD EPYC), summing to 53 s.", "r²SCAN single point, 2 runs (26 atoms): 13 s (40 k-points) and 22 s (36 k-points) on 4 vCPUs.", "r²SCAN single point with band energies, 4 runs (cell with vacuum): from 35 s (52 atoms, 12 k-points, bands at 29 k-points) to 1.7 min (78 atoms, 8 k-points, bands at 22 k-points) on 16 vCPUs (AMD EPYC), summing to 4.5 min.", "r²SCAN single point with band energies, 2 runs (26 atoms, bands at 1 k-point): 10 s (15 k-points) and 16 s (24 k-points) on 4 vCPUs (AMD EPYC).", "HSE06 single point with band energies (26 atoms, 15 k-points, bands at 3 k-points): 28 s on 16 vCPUs (Intel Xeon).", "HSE06 single point, 4 runs (cell with vacuum): from 21 s (26 atoms, 6 k-points) to 1.9 min (52 atoms, 6 k-points) on 16 vCPUs (AMD EPYC), summing to 4.9 min.", "Together these used 12 vCPU-hours.", "These runs were for 4 cuts of its faces together."]}}